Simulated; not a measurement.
{"formula": "AgAuTeS3", "space_group": "P2_1/m", "property": "dielectric response", "method": {"name": "r²SCAN perturbation theory, at 0 K", "program": "dft", "known_error": "In our tests against measurements, in r²SCAN, electronic permittivities were typically 5% off (81 crystals)."}, "notes": ["HSE06, or a U, can also open a gap in a crystal that is really a metal, and an insulator's response then doesn't apply to it.", "The remaining notes are on the crystal's structure and ground state.", "The ground state's two gaps alone don't show whether spin–orbit coupling has inverted the bands.", "r²SCAN puts Cu's and Ag's filled d levels too high, so such a compound's gap is typically 0.6 to 1.1 eV too narrow, and can close."], "structure": {"cell": {"a": 4.466, "b": 7.578, "c": 8.287, "beta": 91.45}, "sites": [["Ag", "2e", 0.4898, 0.25, 0.6587], ["Au", "2a", 0, 0, 0], ["Te", "2e", 0.4426, 0.25, 0.3301], ["S", "2e", 0.2968, 0.25, 0.9411], ["S", "4f", 0.0979, 0.0067, 0.2849]], "relaxed_in": "r²SCAN", "starting_structure": "a calculated one, made by putting other elements into a structure from the Materials Project or the Crystallography Open Database and relaxing it with the learned potential PET-OMat"}, "values": {"static_permittivity": null, "electronic_permittivity": null, "ionic_permittivity": null, "refractive_index": null, "principal_refractive_indices": null, "birefringence": null, "reflectance_below_the_gap": null, "electronic_polarisability_Å3_per_formula_unit": null, "static_permittivity_tensor": null, "electronic_permittivity_tensor": null, "born_charges_e": null, "infrared_active_frequencies_cm-1": null, "permittivity_that_each_adds": null, "other_optical_frequencies_cm-1": null, "highest_polar_longitudinal_frequency_cm-1": null}, "ground_state": {"method": "r²SCAN", "program": "dft", "energy_above_hull_meV_per_atom": 18, "magnetic_order": "none"}, "notes_on_the_results": {"notes": ["No permittivity is given. In r²SCAN the crystal has no gap, so it screens a steady field completely.", "The crystal has no gap in r²SCAN, and a separate run found one of 0.48 eV in HSE06. Band gap in HSE06, with spin–orbit coupling: 0.52 eV, against 0.48 eV without it. With it the least direct gap is 1.37 eV."]}}